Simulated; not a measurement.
{"formula": "NiSnSbO6", "space_group": "C2/c", "property": "band gap", "method": {"name": "HSE06, without phonons or spin–orbit coupling, but for the values that name the coupling", "program": "dft", "known_error": "In our tests on 44 magnetic insulators of 3d metals, HSE06 missed the measured gap, mostly an edge of absorption, by 0.7 eV on average, and was usually too wide."}, "notes": ["Whether the gap is direct is judged in the zone of the magnetic cell, which is twice as large as the crystal's primitive cell and folds its bands.", "That is with the moments along c, and is only an estimate, since a magnet's band edges may be other states in the two methods.", "The remaining notes are on the crystal's structure and ground state.", "r²SCAN+U can choose the wrong magnetic order, or give one to a crystal that really has none."], "caution": "The crystal's structure or ground state is in some doubt; see the notes after the results.", "values": {"band_gap_eV": 1.54, "gap_type": "indirect", "least_direct_gap_eV": 1.69, "band_gap_with_spin_orbit_eV": 1.54, "sizes_of_the_largest_moments_within_atomic_spheres_μB": {"Ni": 1.75, "O": 0.46}}, "structure": {"cell": {"a": 5.377, "b": 9.015, "c": 8.562, "beta": 94.18}, "sites": [["Ni", "4a", 0, 0, 0], ["Sn", "4e", 0, 0.3281, 0.25], ["Sb", "4e", 0, 0.6733, 0.25], ["O", "8f", 0.1322, 0.4945, 0.6176], ["O", "8f", 0.1582, 0.1702, 0.63], ["O", "8f", 0.1736, 0.1641, 0.1313]], "relaxed_in": "r²SCAN+U (U = 2.4 eV on Ni)", "starting_structure": "a calculated one from the Alexandria database"}, "ground_state": {"method": "r²SCAN+U", "program": "dft", "energy_above_hull_meV_per_atom": 207, "band_gap_eV": 0.61, "band_gap_with_spin_orbit_eV": 0.61, "magnetic_order": "antiferromagnetic", "kind_of_order_is_decided_in_this_method": false}, "notes_on_the_results": {"notes": ["Spin–orbit coupling doesn't change the gap in r²SCAN+U on this structure, and so is taken not to change HSE06's.", "The remaining notes are on the crystal's structure and ground state.", "The crystal's relaxation began in space group P-31c with 18 atoms in the primitive cell, and didn't keep that symmetry.", "Against the structure on which the magnetic orders were first compared, the lowest one's relaxation strains the crystal by up to 4.7% and shifts atoms by up to 0.16 Å."]}, "run_times": {"this_property": ["HSE06 single point with band energies (36 atoms, 20 k-points, bands at 10 k-points, spin-polarised): 1.9 min on 16 vCPUs (AMD EPYC)."]}}